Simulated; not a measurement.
{"formula": "Ba2EuPoO6", "space_group": "C2/m", "property": "magnetic ground state among collinear orders", "method": {"name": "r²SCAN", "program": "dft", "known_error": "On compounds whose moments are Eu's in our tests, it told rightly whether a magnet has a net moment or is an antiferromagnet in 40 of 65, gave a net moment to 25 of the 51 antiferromagnets, and gave moments to all 6 that have no magnetic order."}, "notes": ["The moments are spins alone, and a site's is that within a sphere whose radius is about 0.4 of its atom's shortest bond.", "A label such as Po2 counts that element's sites, in the structure's order.", "The values with spin–orbit coupling rest on a further run, with no atom moved and the spins started along c. All the others leave it out.", "Nearly all the compounds of Po from which the hull is built are copies of like elements' compounds, so a missing competing phase is likelier than usual.", "r²SCAN can make the volume of a compound of divalent Eu 5% too small. It also binds trivalent Eu too weakly, by about 0.6 eV for each Eu atom beyond its usual error, in our test against measurement.", "r²SCAN can choose the wrong magnetic order in a metal."], "caution": "Some of these results are doubtful; see the notes after them.", "structure": {"cell": {"a": 10.683, "b": 6.139, "c": 10.742, "beta": 109.06}, "sites": [["Ba", "4i", 0.1268, 0, 0.3776], ["Ba", "4i", 0.3724, 0, 0.1201], ["Eu", "4i", 0.2492, 0, 0.7499], ["Po", "2a", 0, 0, 0], ["Po", "2d", 0, 0.5, 0.5], ["O", "4i", 0.0835, 0, 0.842], ["O", "4i", 0.4155, 0, 0.6525], ["O", "8j", 0.1371, 0.258, 0.5991], ["O", "8j", 0.1406, 0.246, 0.1015]], "relaxed_in": "r²SCAN", "starting_structure": "a guess, made by putting other elements into another crystal's structure, with its cell estimated from like compounds, by learned potentials and a fit to DFT's volumes"}, "values": {"magnetic_order": "antiferromagnetic", "kind_of_order_is_decided_in_this_method": true, "net_moment_μB_per_formula_unit": 0.0, "site_moments_μB": {"Eu": [6.05, -6.05], "Po2": [0.03, -0.03], "O4": [0.03, -0.03], "O2": [0.08, -0.08]}, "with_spin_orbit": {"sizes_of_spin_moments_μB": {"Eu": 6.02}}, "without_it_on_the_same_k_points": {"sizes_of_spin_moments_μB": {"Eu": 6.05}}, "list_of_orders_from_another_structure_or_filling": [{"order": "the ground state's order (spins opposed in 7/12 of the Eu–Eu pairs at 6.20 Å)", "energy_meV_per_magnetic_atom": -108}, {"order": "spins opposed in half of the Eu–Eu pairs at 6.20 Å", "energy_meV_per_magnetic_atom": -82}, {"order": "spins opposed in 2/3 of the Eu–Eu pairs at 6.20 Å", "energy_meV_per_magnetic_atom": -73}, {"order": "parallel spins", "energy_meV_per_magnetic_atom": 0}]}, "ground_state": {"method": "r²SCAN", "program": "dft", "energy_above_hull_meV_per_atom": 0}, "notes_on_the_results": {"notes": ["By their coarse meshes of k-points, the list's energies can be several meV off.", "The crystal's relaxation began in space group Fm-3m with 10 atoms in the primitive cell, and didn't keep that symmetry.", "Its Eu has a moment of about 6 μB, which marks it as trivalent, or nearly so. The real trivalent ion has no moment in its ground state, since its orbital moment, which is left out here, cancels its spin. r²SCAN also puts its one empty majority-spin 4f level at or just above the Fermi level, which closes any real gap or makes it far too narrow.", "Spins are parallel out to 6.14 Å, and opposed in all of the Eu–Eu pairs at 6.16 Å and in half at 6.19 Å. With its spins parallel, the net moment is 6.00 μB per formula unit, which counts the spin outside the spheres too.", "This is the lowest state found from eight collinear starts. The list's distances and energies, per Eu, are from rougher runs with fewer k-points, on the structure to which parallel spins first relaxed. With the two compared states relaxed and with the full k-points, this state lies 12.2 meV per Eu below parallel spins.", "Parallel spins gain 320 meV per Eu on leaving the crystal's symmetry, under which the electrons share a degenerate level's orbitals equally. That comes from filling some of those orbitals rather than others, together with the distortion, and mostly from the filling if the atoms hardly move. The comparison of the orders allows for it.", "Spin–orbit coupling, which the search of orders leaves out, splits an f shell's levels by itself, so the real crystal may gain nothing by distorting.", "The list is from before parallel spins gained 320 meV per Eu, so its differences hold much of that gain, and aren't couplings of the spins.", "r²SCAN puts europium's filled 4f states too high, which often closes a gap. In that functional the crystal's electrons nearly fill whole bands, so the real one may well be a semiconductor."]}}